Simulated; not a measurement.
{"formula": "RbK2Au3As2", "space_group": "R-3m", "property": "effective masses", "method": {"name": "r²SCAN+rVV10 without spin–orbit coupling or phonons, as the bare bands' conductivity masses, averaged over each edge's carriers at 300 K", "program": "The DFT code and BoltzTraP2 26.3.1", "known_error": "In our tests against HSE06 with spin–orbit coupling, r²SCAN's mean masses were 8% off for the electrons of 12 semiconductors and 13% off for the holes of nine, which were mostly too light."}, "notes": ["A carrier's mass is the harmonic mean over directions.", "The distance to the next band is the least at one k-point, among the states within 0.1 eV of the edge.", "Spin–orbit coupling on its heavy atoms can change the masses markedly.", "Spin–orbit coupling splits a degenerate valence top, and can make the holes' density-of-states mass lighter.", "Coordinates of k are in the reciprocal axes of the conventional cell.", "The remaining notes are on the crystal's structure and ground state.", "The gap in r²SCAN+rVV10 is typically 20 to 30% too narrow, by our tests.", "With spin–orbit coupling a gap in r²SCAN+rVV10 is usually too narrow, so it needn't be nearer the real one than the gap without."], "values": {"electron_mass_mₑ": 0.24, "electron_masses_by_direction_mₑ": {"in the ab plane": 0.17, "along c": 1.0}, "electron_density_of_states_mass_mₑ": 0.29, "effective_density_of_conduction_states_at_300_K_per_cm3": 4e+18, "conduction_bottom_at": "zone-boundary point k = (0, 0, 1.5)", "distance_to_the_next_conduction_band_eV": 0.73, "hole_mass_mₑ": 0.55, "hole_masses_by_direction_mₑ": {"in the ab plane": 0.4, "along c": 2.1}, "hole_density_of_states_mass_mₑ": 1.1, "effective_density_of_valence_states_at_300_K_per_cm3": 3.1e+19, "valence_top_at": "zone-boundary point k = (0, 0, 1.5)", "distance_to_the_next_valence_band_eV": 0.0}, "structure": {"cell": {"a": 6.089, "c": 20.375}, "sites": [["Rb", "3a", 0, 0, 0], ["K", "6c", 0, 0, 0.4154], ["Au", "9d", 0.5, 0, 0.5], ["As", "6c", 0, 0, 0.2547]], "relaxed_in": "r²SCAN+rVV10", "starting_structure": "a calculated one, made by putting other elements into a structure from the Materials Project or the Crystallography Open Database and relaxing it with the learned potential PET-OMat"}, "ground_state": {"method": "r²SCAN+rVV10", "program": "dft", "energy_above_hull_meV_per_atom": 0, "magnetic_order": "none"}, "notes_on_the_results": {"notes": ["Two bands meet at the valence top, to within 5 meV."]}, "run_times": {"this_property": ["r²SCAN+rVV10 single point with band energies (8 atoms, 50 k-points, bands at 32 k-points): 10 s on 4 vCPUs (Intel Xeon).", "r²SCAN+rVV10 single point with band energies, 5 runs (8 atoms, 50 k-points): from 7 s (bands at 168 k-points) to 30 s (bands at 320 k-points) on 16 vCPUs, summing to 80 s.", "BoltzTraP2, band interpolation and Boltzmann transport (8 atoms, 3 bands, 588 irreducible k-points): 15 s on 4 vCPUs (AMD EPYC).", "Together these used 23 vCPU-minutes."]}}